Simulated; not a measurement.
{"formula": "KLi2As", "space_group": "Pmmn", "property": "pair of antisites", "of": {"defect": "K and Li on each other's sites", "ends_as": "another defect, in which an exchanged atom lies far from the site that it was given", "charge": 0}, "method": {"name": "r²SCAN supercell, relaxed in a fixed cell", "program": "dft", "known_error": "It wasn't checked against measurement; in our tests larger cells changed it by up to 0.52 eV, and may change it by more where the two atoms aren't neighbours or leave their sites."}, "notes": ["Two nearby atoms of unlike elements, from among As, K and Li, were exchanged in a supercell of 64 atoms that repeats every 12.5 Å, and all atoms were relaxed in the fixed cell.", "Only the neutral defect was calculated, though in a crystal with a gap a charged one may cost less.", "The remaining notes are on the crystal's structure and ground state.", "The gap in r²SCAN is typically 20 to 30% too narrow, by our tests."], "values": {"energy_to_exchange_two_nearby_atoms_eV": 1.27}, "structure": {"origin_choice": 2, "cell": {"a": 4.444, "b": 6.676, "c": 6.271}, "sites": [["K", "2a", 0.25, 0.25, 0.0989], ["Li", "4e", 0.25, 0.0546, 0.596], ["As", "2b", 0.25, 0.75, 0.3385]], "relaxed_in": "r²SCAN", "starting_structure": "a calculated one from the Materials Project"}, "ground_state": {"method": "r²SCAN", "program": "dft", "energy_above_hull_meV_per_atom": 0, "magnetic_order": "none"}, "notes_on_the_results": {"notes": ["The cheapest pair that stays exchanged is K–Li (3.57 Å), whose exchange takes 1.27 eV.", "The exchanged K ends 1.6 Å from the site that it was given, so the energy is that of what the swap turns into, and not of a plain pair of antisites. The distances that shorten by 0.4 Å or more, to under 3.6 Å, are 1 K–Li from 4.20 to 3.30 Å, 1 K–Li from 4.07 to 3.46 Å, 1 As–K from 5.08 to 3.42 Å, 1 Li–Li from 3.41 to 2.79 Å, 1 As–Li from 3.53 to 2.73 Å, 1 As–Li from 3.66 to 2.91 Å and 1 more, which may include new bonds. In all, 1 Li and 1 K move by 1.2 to 1.6 Å.", "The crystal's gap in r²SCAN is 1.20 eV, and the swap leaves no level deep in it, and no free electrons or holes.", "One K lies 6.7 Å away, about as far as the supercell reaches, yet its bond to one Li, which is 6.0 Å from the defect, goes from 3.57 to 3.74 Å. So the distortion may be that of the defect and its copies together, and a lone one's may differ. A learned potential (PET-OMat) gave DFT its first guesses, and found no other low minimum by pushing the atoms around this pair, leaving aside any in which it goes back. Also relaxed: K–Li (3.41 Å), 0.11 eV higher; K–Li (3.38 Å), 0.26 eV higher; As–Li (5.15 Å), 3.04 eV higher; As–K (4.17 Å), 3.40 eV higher; As–Li (5.08 Å), 3.50 eV higher. As–K (3.66 Å), As–Li (2.60 Å), As–K (3.53 Å) and As–Li (2.61 Å) don't count, since on relaxing one of the two atoms goes back to its own site. A further pair was relaxed only with that potential, which puts As–Li (4.92 Å) higher, though it can misrank them."]}, "run_times": {"this_property": ["The learned potential PET-OMat, relaxations of a supercell with an antisite pair, 2 runs (64 atoms): 74 s (7 defect positions) and 1.9 min (4 defect positions) on 16 vCPUs (AMD EPYC).", "r²SCAN relaxation in a fixed cell, 14 runs (64 atoms, 4 k-points): from 16 s (4 steps) to 1.9 min (29 steps) on 16 vCPUs (AMD EPYC), summing to 10 min.", "r²SCAN single point, 23 runs (64 atoms): from 21 s (4 k-points, spin-polarised) to 2.1 min (16 k-points, spin-polarised) on 16 vCPUs (AMD EPYC), summing to 12 min.", "r²SCAN single point, 2 runs (8 atoms): 6 s (32 k-points) and 7 s (128 k-points) on 4 vCPUs (AMD EPYC).", "Together these used 6.9 vCPU-hours.", "Its runs, timed or not, include those on the perfect crystal."]}}